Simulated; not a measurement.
{"formula": "CuWO4", "space_group": "P2_1/c", "property": "a calculation that gave no result", "of": {"calculation": "magnetocrystalline anisotropy", "settings": {"functional": "r2SCAN", "self-consistent": false}}, "method": {"name": "magnetocrystalline anisotropy, for the crystal as relaxed in r²SCAN+U (U = 3 eV on Cu and 3 eV on W)", "program": "dft"}, "notes": ["The remaining notes are on the crystal's structure and ground state.", "In our tests on ten oxides and oxychlorides of divalent Cu, the gap in r²SCAN with a U missed measured ones by 0.4 eV on average, and was from 1.0 too narrow to 0.4 too wide.", "r²SCAN+U can choose the wrong magnetic order, or give one to a crystal that really has none."], "caution": "The crystal's structure or ground state is in some doubt; see the notes after the results.", "structure": {"cell": {"a": 5.396, "b": 4.64, "c": 5.604, "beta": 109.62}, "sites": [["Cu", "2a", 0, 0, 0], ["W", "2d", 0.5, 0, 0.5], ["O", "4e", 0.1904, 0.2016, 0.4142], ["O", "4e", 0.3566, 0.7107, 0.6821]], "relaxed_in": "r²SCAN+U (U = 3 eV on Cu and 3 eV on W)", "starting_structure": "a calculated one from the Open Quantum Materials Database"}, "ground_state": {"method": "r²SCAN+U", "program": "dft", "energy_above_hull_meV_per_atom": 88, "magnetic_order": "antiferromagnetic"}, "notes_on_the_results": {"notes": ["The anisotropy is not settled, since second variation couldn't be solved, and self-consistent runs alone aren't made for an order of so low a symmetry. The finest k-mesh has 64 points, with a smearing of 0.05 eV.", "The remaining notes are on the crystal's structure and ground state.", "The crystal lies 88 meV per atom above another structure of this formula, a measured one (COD 2101692) in space group P-1."]}, "run_times": {"this_calculation": ["r²SCAN single point with force-theorem magnetic anisotropy, stopped by an error (24 atoms, 50 k-points, spin-polarised): 45 s on 16 vCPUs (AMD EPYC).", "r²SCAN single point, 2 runs (24 atoms, spin-polarised): 28 s (50 k-points) and 34 s (64 k-points) on 16 vCPUs (AMD EPYC).", "pymatgen, Ewald sums of magnetic dipoles: 1 s on 4 vCPUs (AMD EPYC).", "Together these used 29 vCPU-minutes."]}}